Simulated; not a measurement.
{"formula": "BeCl2", "space_group": "Ibam", "property": "relaxed structure and ground state", "method": {"name": "BLYP", "program": "dft", "in_general": "The crystal is relaxed with density functional theory in a plane-wave PAW code, using BLYP, a GGA functional, with spin. DFT starts from a learned potential's guess (PET-MAD or PET-OMat) where that lies near the starting structure, and from the starting structure too where the guess goes far. A few collinear magnetic orders are tried wherever a moment survives, and the relaxation keeps the starting symmetry unless such an order lowers it. All this is at 0 K, for perfectly ordered crystals, without zero-point energy, spin–orbit coupling, a Hubbard U or long-range dispersion forces."}, "caution": "Some of these results are doubtful; see the notes after them.", "structure": {"cell": {"a": 9.706, "b": 17.531, "c": 5.339}, "sites": [["Be", "4a", 0, 0, 0.25], ["Cl", "8j", 0.1136, 0.0629, 0]], "relaxed_in": "BLYP", "starting_structure": "a measured one from the Crystallography Open Database", "before_relaxation": {"space_group": "Ibam", "cell": {"a": 5.285, "b": 9.807, "c": 5.227}, "sites": [["Be", "4a", 0, 0, 0.25], ["Cl", "8j", 0.207, 0.1117, 0]]}}, "values": {"volume_Å3_per_atom": 75.71, "density_g_per_cm3": 0.58, "formation_energy_eV_per_atom": -1.581, "band_gap_eV": 6.44, "least_direct_gap_eV": 6.44, "magnetic_order": "none"}, "measured": ["The calculation began from the structure of COD 1526848 (Zhurnal Neorganicheskoi Khimii 45, 1619, 2000)."], "notes_on_the_results": {"notes": ["Relaxed BeCl₂: space group Ibam, 6 atoms in the primitive cell, 75.71 Å³ per atom, 0.58 g/cm³", "Neighbours: Be has 4 Cl at 2.05 Å [BeCl₄ tetrahedron, angles 99 to 115°]. Cl has 2 Be at 2.05 Å (81° apart). The shortest Be–Be distance is 2.67 Å.", "The strongest bonds, judged by their lengths, form chains, and the shortest contact between those is Cl–Cl at 7.56 Å.", "DFT ends in this structure from a learned potential's guess, which lay near the starting structure.", "Formation energy: −1.581 eV per atom, from hcp Be (space group P6_3/mmc) and Cl₂ molecules.", "Magnetism: no moments survive from a start with parallel spins.", "Band gap (BLYP): 6.44 eV, direct, at Γ. The valence bands are as high at the zone-boundary point k = (0, 1, 0), to within 0.01 eV. Here k is in the reciprocal axes of the conventional cell."], "on_the_method": {"caveats": ["Its layers, chains or molecules are all but unbound in this functional, so its volume probably depends on where the relaxation stopped."]}}, "run_times": {"this_calculation": ["BLYP single point (6 atoms, 72 k-points, spin-polarised): 8 s on 4 vCPUs (Intel Xeon).", "BLYP relaxation, 3 runs (6 atoms): from 6 s (24 k-points, 2 steps) to 41 s (72 k-points, 29 steps) on 4 vCPUs (AMD EPYC), summing to 56 s.", "BLYP single point with band energies, 2 runs (6 atoms, 24 k-points): 6 s (bands at 16 k-points) and 12 s (bands at 58 k-points) on 4 vCPUs (AMD EPYC).", "Together these used 5.5 vCPU-minutes."]}}